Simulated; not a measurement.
{"formula": "MnNbF6", "space_group": "P-1", "property": "band gap", "method": {"name": "HSE06, without phonons or spin–orbit coupling", "program": "dft", "known_error": "In our tests on 44 magnetic insulators of 3d metals, HSE06 missed the measured gap, mostly an edge of absorption, by 0.7 eV on average, and was usually too wide."}, "notes": ["Whether the gap is direct is judged in the zone of the magnetic cell, which is twice as large as the crystal's primitive cell and folds its bands.", "An atomic sphere holds only a third to three quarters of a 4d or 5d ion's spin.", "The remaining notes are on the crystal's structure and ground state.", "r²SCAN+U can choose the wrong magnetic order, or give one to a crystal that really has none."], "caution": "The crystal's structure or ground state is in some doubt; see the notes after the results.", "values": {"band_gap_eV": 2.35, "gap_type": "indirect", "least_direct_gap_eV": 2.42, "sizes_of_the_largest_moments_within_atomic_spheres_μB": {"Mn": 4.27, "Nb": 0.49}}, "structure": {"cell": {"a": 5.234, "b": 5.318, "c": 5.592, "alpha": 64.2, "beta": 64.62, "gamma": 62.21}, "sites": [["Mn", "1a", 0, 0, 0], ["Nb", "1h", 0.5, 0.5, 0.5], ["F", "2i", 0.1557, 0.3659, 0.7415], ["F", "2i", 0.2593, 0.862, 0.2635], ["F", "2i", 0.3627, 0.7396, 0.7525]], "relaxed_in": "r²SCAN+U (U = 1.7 eV on Mn)", "starting_structure": "a measured one from the Crystallography Open Database"}, "ground_state": {"method": "r²SCAN+U", "program": "dft", "energy_above_hull_meV_per_atom": 0, "band_gap_eV": 0.8, "magnetic_order": "antiferromagnetic", "kind_of_order_is_decided_in_this_method": false}, "notes_on_the_results": {"notes": ["The remaining notes are on the crystal's structure and ground state.", "The crystal's relaxation began in space group R-3 with 8 atoms in the primitive cell, and didn't keep that symmetry.", "The magnetic order is undecided, since the lowest states are too close to rank with confidence.", "The gap depends on the order: in r²SCAN+U and on the same k-points, another state, with a net moment of 4.0 μB per formula unit, has a gap that is 0.12 eV narrower."]}, "run_times": {"this_property": ["HSE06 single point with band energies (16 atoms, 32 k-points, bands at 1 k-point, spin-polarised): 4.1 min on 16 vCPUs (AMD EPYC)."]}}